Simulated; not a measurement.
{"formula": "MnPd7Sb2Te2", "space_group": "I4/mmm", "property": "magnetocrystalline anisotropy and orbital moments", "method": {"name": "r²SCAN with spin–orbit coupling, in the projected form, by second variation, summed by tetrahedra", "program": "dft", "known_error": "On 20 ferromagnetic metals in our tests, given their measured structures and orders, it had the measured easy direction for 16 and the anisotropy constant within a factor of two for 10, but another order can reverse its sign. r²SCAN has no unique form for spins that can tilt. On 60 random magnets with small cells, in the DFT code but with smearing, older PAW data and coarser k-meshes, the spin–orbit part in its multicollinear form, which we trust less, differed from the projected form's by a median of 21%, and had the other sign for 6. In the projected form, second variation came within 10% of self-consistent runs for 56 of the 58 of those that had both."}, "notes": ["These values belong to the calculated collinear order, which may well not be the real one, and another order would have others.", "The anisotropy is for 0 K, and includes the dipolar energy. We haven't tested the orbital moments against measurements.", "An element's sites are numbered as they come in the structure.", "The remaining notes are on the crystal's structure and ground state.", "r²SCAN can give a metal moments that are too large, or that the real one lacks, and can choose the wrong order."], "caution": "The crystal's structure or ground state is in some doubt; see the notes after the results.", "structure": {"cell": {"a": 3.956, "c": 30.863}, "sites": [["Mn", "2a", 0, 0, 0], ["Pd", "2b", 0, 0, 0.5], ["Pd", "4e", 0, 0, 0.2969], ["Pd", "8g", 0, 0.5, 0.0633], ["Sb", "4e", 0, 0, 0.3815], ["Te", "4e", 0, 0, 0.209]], "relaxed_in": "r²SCAN", "starting_structure": "a calculated one from the Alexandria database"}, "values": {"anisotropy_constant_MJ_per_m3": -0.13, "anisotropy_energy_meV_per_magnetic_atom": -0.2, "easy_plane_at_right_angles_to": "c", "direction_is_clear_of_the_k_point_error": true, "field_that_turns_it_out_of_the_plane_T": 1.5, "spin_magnetisation_T": 0.21, "orbital_moments_μB": {"spins along c": {"Mn": 0.017, "Pd1": 0.006}, "spins along [110]": {"Mn": 0.013, "Pd1": 0.006}}}, "ground_state": {"method": "r²SCAN", "program": "dft", "energy_above_hull_meV_per_atom": 93, "magnetic_order": "ferromagnetic", "kind_of_order_is_decided_in_this_method": false}, "notes_on_the_results": {"notes": ["Spin–orbit coupling is added to the collinear state by second variation. In r²SCAN the spin moments within atomic spheres are Mn 4.22, Pd1 0.12, Pd3 0.04 μB.", "The spins lie in the plane at right angles to c. Along c they cost 0.199 meV per magnetic atom more, so K = −0.132 MJ/m³, to within about 0.014 from the k-points and how they are summed.", "In meV per magnetic atom, the energy along [110] less that along c is made of −0.083 from spin–orbit coupling in second variation with smearing, −0.026 from removing the smearing and −0.090 from the dipolar fields between the atoms (without a sample's shape). Half the change in each element's spin–orbit energy is Mn +0.042, Pd −0.057, Sb −0.060, Te +0.007. That splits what two elements cause together equally between them, and would add up to the first part if second order were exact.", "Orbital moments are means over a site's atoms, projected on orthogonalised (Löwdin) atomic orbitals, in second variation, and positive where parallel to the atom's spin.", "As a magnet it has no easy axis, and so no magnetic hardness.", "The dipolar part is summed over the spin density of the run without spin–orbit coupling. It leaves out each atom's field on itself, taking an atom to be all the points that lie nearest to it.", "In its projected form, r²SCAN sees the spin density only along the direction that is being tested, so a tilt of the spins away from that direction has no exchange field.", "The finest k-mesh has 1,600 points. The directions' energies are summed on it by tetrahedra, which have no smearing but converge more slowly with the k-mesh. The density, the spin and orbital moments and the elements' shares have a Gaussian smearing of 0.1 eV. The PAW data and the cutoff, of 528 eV, are the defaults of the DFT code.", "The remaining notes are on the crystal's structure and ground state.", "The magnetic order is undecided, since the lowest states are too close to rank with confidence."]}, "run_times": {"this_property": ["r²SCAN single point (12 atoms, 200 k-points, spin-polarised): 23 s on 4 vCPUs (Intel Xeon).", "NumPy and SciPy, dipolar sum over the spin density: 5 s on 4 vCPUs (Intel Xeon).", "r²SCAN single point with force-theorem magnetic anisotropy, continued from the converged state, 2 runs (12 atoms, 200 k-points, spin-polarised): 73 s and 3.0 min (1,600-point k-mesh for the non-self-consistent bands) on 4 vCPUs (Intel Xeon).", "Together these used 19 vCPU-minutes."]}}